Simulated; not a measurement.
{"formula": "SnO", "space_group": "Pmn2_1", "property": "point defect", "of": {"defect": "interstitial Cu"}, "method": {"name": "r²SCAN+rVV10 supercell at one k-point, searched from several starting structures in PBEsol, relaxed in VASP, given its energies by single points in our DFT code, corrected for its size, and set against HSE06's band edges", "program": "VASP 6.6.1 for the supercells' structures, with our DFT code for their energies, our DFT code for the band edges and the permittivity, and pydefect 0.10.1 for the correction", "known_error": "Twenty-nine levels of Ti to Cu, nearly all in tetrahedral semiconductors, were 0.2 eV from measured ones on average, but both in gaps of over 3.5 eV were 0.8 too high; formation energies were 0.5 eV off for Schottky and Frenkel pairs, nearly all in halides, and a like calculation of neutral oxygen vacancies was 0.8 eV off. All those tests but the oxygen vacancies' had VASP's energies for the supercells, and not our DFT code's. The cells weren't relaxed again in our DFT code, which would usually change the energies only slightly."}, "notes": ["Charges from +3 to −1 were calculated, in a supercell of 48 atoms whose images lie 9.9 Å apart. There, at one mean-value k-point, away from Γ, VASP relaxed twelve defect structures with PBEsol, and then, with r²SCAN+rVV10, the best at each charge that the defect held. A relaxation stops, often at its first step in the second functional, once it is predicted to gain under 4 meV more in the first or 8 meV in the second, and that gain is counted. One that runs out of steps may have up to 50 meV left. The size correction (after Kumagai and Oba) uses a static permittivity of 9.5 to 13.9 by axis.", "Where Cu has a partly filled d or f shell, its levels are less sure, since r²SCAN misplaces such a shell.", "Only its likeliest places were calculated, so a lower one may have been missed. Only the nearest neighbours are listed, so longer bonds may be left out.", "The remaining notes are on the crystal's structure and ground state.", "A real form can lie above another if it is made at high pressure or temperature. DFT can also misrank two forms, as r²SCAN puts rutile above anatase, and hcp Co above bcc.", "The gap in r²SCAN+rVV10 is typically 20 to 30% too narrow, by our tests."], "caution": "Some of these results are doubtful; see the notes after them.", "structure": {"cell": {"a": 3.303, "b": 5.757, "c": 4.001}, "sites": [["Sn", "2a", 0, 0.2295, 0], ["O", "2a", 0, 0.8936, 0.2156]], "relaxed_in": "r²SCAN+rVV10", "starting_structure": "a calculated one from the Materials Project"}, "values": {"host_band_gap_eV": 2.08, "stable_charges": [1, 0], "further_charges_may_be_stable": true, "transition_levels": [{"charges": "+1/0", "above_valence_band_eV": 2.04, "below_conduction_band_eV": 0.04, "kind": "shallow donor"}], "formation_energy_with_fermi_level_at_valence_band_top_eV": {"+1": -0.17, "0": 1.88}, "formation_energy_with_fermi_level_in_mid_gap_eV": 0.87, "growth_for_these_energies": {"favours_the_defect": "most", "chemical_potentials_from_elements_at_0_K_eV": {"Cu": -0.03}, "in_equilibrium_with": ["the phases into which the crystal would decompose, in its place", "elemental Sn", "solid CuSn from the Materials Project"]}}, "ground_state": {"method": "r²SCAN+rVV10", "program": "our DFT code", "energy_above_hull_meV_per_atom": 130, "magnetic_order": "none"}, "notes_on_the_results": {"notes": ["Aligned by the mean electrostatic potential, HSE06's valence-band top lies 0.27 eV below r²SCAN+rVV10's, and its conduction-band bottom 0.16 eV above r²SCAN+rVV10's, whose gap is 1.65 eV with the supercell's settings. These values leave out spin–orbit coupling, which narrows the ground state's gap by 0.08 eV. Unless it is said below, a deep level stays put while those edges move, so its depth changes by that edge's shift.", "The formation energies and levels are from single points in our DFT code with r²SCAN+rVV10, at the same k-point, on the structures that VASP relaxed: the perfect cell's and the defect's at charges of +1 and −1. The elements' energies are our DFT code's too, as the chemical potentials are. The structures, the spins, the orbitals that decide which states count and the band masses are VASP's. So are r²SCAN's own gap and band edges above.", "The level (+1/0) is shallow: no deeper state of its electron was found by a search that began in PBEsol, and a hydrogen-like model with a calculated band mass of 0.35 free-electron masses binds it by roughly 0.036 eV.", "At a charge of +1, it has 1 O at 1.99 Å.", "These energies put the crystal 130 meV per atom above its competing phases of other formulas, so it is taken as level with them, which narrows the chemical potentials' range or fixes them. From its element at 0 K, whatever else that would form, it costs 0.03 eV less.", "These further numbers aren't settled. A state at a charge of −1 isn't counted, since a carrier is too loosely held for this method to be trusted on its energy. If it is counted, then by r²SCAN+rVV10's own states, at +1 and −1, (+1/−1) lies 0.09 eV below the conduction-band bottom. A carrier in a wide orbital is counted from its band edge there, and moves with it from r²SCAN to HSE06. The energy of so spread an electron depends on the cell. At its one k-point, the perfect crystal's lowest empty level lies 0.14 eV above the conduction-band bottom.", "O₂ is taken as no richer than at 1000 K and 1 bar, and all else is at 0 K. With the Fermi level less than 0.17 eV above the valence-band top its energy is below zero, so it would form until it had pushed the Fermi level back. No growth is in equilibrium with so unstable a crystal. Its own atoms' chemical potentials are on average 0.13 eV higher than those that are used, and one element's may be many times that, which would shift the formation energies, but not the levels.", "The remaining notes are on the crystal's structure and ground state.", "Another structure of this formula, a measured one (COD 1100021) in space group P4/nmm, lies 91 meV per atom below the crystal."]}, "run_times": {"this_property": ["Our DFT code, r²SCAN single point, 2 runs (4 atoms): 3 s (120 k-points) and 7 s (490 k-points) on 4 vCPUs (Intel Xeon 6975P-C).", "Our DFT code, r²SCAN single point with band energies, 3 runs (4 atoms, 120 k-points): from 3 s (bands at 20 k-points) to 8 s (bands at 151 k-points) on 4 vCPUs, summing to 15 s.", "Our DFT code, HSE06 single point with band energies (4 atoms, 120 k-points, bands at 5 k-points): 32 s on 16 vCPUs (AMD EPYC).", "Our DFT code, r²SCAN single point with band energies (4 atoms, 315 k-points, bands at 4 k-points): 5 s on 4 vCPUs (AMD EPYC).", "Our DFT code, r²SCAN DFPT Γ-point phonons, permittivity and Born charges with their ground state (4 atoms, 180 k-points, further k-points of its own for the field's response): 30 s on 4 vCPUs (Intel Xeon 6975P-C).", "pydefect, finite-size charge corrections, 13 runs: 2 to 4 s each on 4 vCPUs (Intel Xeon), summing to 35 s.", "Our DFT code, r²SCAN+rVV10 single point, 3 runs (1 k-point): from 16 s (49 atoms, charged cell) to 21 s (48 atoms) on 4 vCPUs (Intel Xeon), summing to 53 s.", "Our DFT code, r²SCAN+rVV10 single point with band energies (4 atoms, 315 k-points, bands at 4 k-points): 9 s on 4 vCPUs (Intel Xeon).", "Its runs, timed or not, include those on the perfect crystal, and any on an element, but not those behind its hull of competing phases."]}}